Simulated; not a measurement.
{"formula": "BaMg(SO4)2", "space_group": "R-3", "property": "lattice thermal conductivity", "of": {"temperature_K": 300}, "method": {"name": "the phonons' Boltzmann equation with three-phonon, four-phonon and isotope scattering, and wave-like tunnelling between branches, on forces from r²SCAN", "program": "The DFT code, phono3py 4.13 and FourPhonon 1.3, with our own scripts for the force constants", "known_error": "In our test of r²SCAN near 300 K on 44 crystals that are bonded in three dimensions, it lay typically 13% above single crystals' measured values and 50% above polycrystals', and one in ten was off by a factor of 2."}, "notes": ["The crystal is taken as perfectly ordered, and any mixing of its elements on one kind of site, as in a solid solution, would usually lower the conductivity, and greatly if their masses differ widely.", "The conductivity is a mean over directions, for the perfect lattice as it is at 0 K, whether or not that survives to this temperature.", "The force constants were fitted to the forces in 118 randomly displaced supercells, with Born charges found by perturbation theory with r²SCAN.", "The strongest bonds set the cubic forces' share, which says little of a loosely held atom.", "The carriers' medians are weighted by the heat that each mode carries, and that of the free path needn't be the product of the other two. These medians follow whichever modes still carry the heat, so more scattering can raise them.", "Branches are counted from the lowest at each wavevector.", "The phonons' mesh has 729 wavevectors, and a listed mode's share of the heat is that of all its equivalent wavevectors together. The modes nearest Γ also stand for the longer waves that the mesh misses, so their shares, and those of the lowest frequencies, depend on the mesh.", "Tunnelling between branches is in the conductivity, and is left out of the shares of the heat and of the medians.", "An element's sites are numbered in the order in which the structure lists them.", "Wavevectors q are in the reciprocal axes of the conventional cell.", "The remaining notes are on the crystal's structure and ground state.", "The gap in r²SCAN is typically 20 to 30% too narrow, by our tests."], "structure": {"cell": {"a": 4.903, "c": 21.958}, "sites": [["Ba", "3a", 0, 0, 0], ["Mg", "3b", 0, 0, 0.5], ["S", "6c", 0, 0, 0.2431], ["O", "6c", 0, 0, 0.3109], ["O", "18f", 0.0249, 0.2986, 0.2227]], "relaxed_in": "r²SCAN", "starting_structure": "a calculated one from the Alexandria database"}, "values": {"conductivity_W_per_m_K": 2.6, "conductivity_by_axis_W_per_m_K": {"a": 3.0, "b": 3.0, "c": 1.8}, "isotopically_pure_conductivity_W_per_m_K": 2.6, "conductivity_in_100_nm_grains_W_per_m_K": 2.1, "conductivity_by_axis_within_one_100_nm_grain_W_per_m_K": {"a": 2.4, "b": 2.4, "c": 1.4}, "frequency_below_which_heat_is_carried_in_100_nm_grains_cm-1": {"50%": 77, "90%": 192}, "percent_of_heat_by_the_lowest_three_branches_in_100_nm_grains": 60, "lattice_thermal_diffusivity_mm2_per_s": 1.2, "isochoric_heat_capacity_MJ_per_m3_K": 2.14, "heat_carriers": {"median_free_path_nm": 13, "median_speed_km_per_s": 2.5, "median_lifetime_ps": 4.7, "percent_of_heat_capacity_that_carries_half_the_heat": 1.2}, "frequency_below_which_heat_is_carried_cm-1": {"50%": 57, "90%": 179}, "percent_of_heat_by_frequency_cm-1": {"0 to 25": 6, "25 to 50": 33, "50 to 75": 19, "75 to 100": 12, "100 to 125": 9, "125 to 150": 7, "150 to 175": 4, "175 to 200": 4, "200 to 225": 1, "225 to 250": 1, "over 250": 5}, "percent_of_heat_by_branch": {"1": 20, "2": 20, "3": 28, "4": 4, "5": 7, "6": 6, "7 to 36": 15}, "modes_that_carry_the_most_heat": [{"branch": 3, "at": "q = (1/9, 0, 0)", "equivalent_wavevectors": 6, "frequency_cm-1": 48, "speed_km_per_s": 5.3, "lifetime_ps": 9.1, "percent_of_heat": 5.0}, {"branch": 3, "at": "q = (0, 1/9, 1/3)", "equivalent_wavevectors": 6, "frequency_cm-1": 51, "speed_km_per_s": 4.7, "lifetime_ps": 12, "percent_of_heat": 4.4}, {"branch": 2, "at": "q = (1/9, 0, 1/3)", "equivalent_wavevectors": 6, "frequency_cm-1": 30, "speed_km_per_s": 2.8, "lifetime_ps": 31, "percent_of_heat": 4.0}, {"branch": 3, "at": "q = (0, 0, 1/3)", "equivalent_wavevectors": 2, "frequency_cm-1": 22, "speed_km_per_s": 4.3, "lifetime_ps": 58, "percent_of_heat": 3.7}, {"branch": 2, "at": "q = (1/9, 0, 0)", "equivalent_wavevectors": 6, "frequency_cm-1": 30, "speed_km_per_s": 3.3, "lifetime_ps": 16, "percent_of_heat": 3.6}, {"branch": 1, "at": "q = (1/9, 0, 1/3)", "equivalent_wavevectors": 6, "frequency_cm-1": 25, "speed_km_per_s": 2.5, "lifetime_ps": 34, "percent_of_heat": 3.4}, {"branch": 1, "at": "q = (1/9, 0, 0)", "equivalent_wavevectors": 6, "frequency_cm-1": 28, "speed_km_per_s": 3.2, "lifetime_ps": 15, "percent_of_heat": 3.2}, {"branch": 1, "at": "q = (0, 1/9, 1/3)", "equivalent_wavevectors": 6, "frequency_cm-1": 30, "speed_km_per_s": 3.2, "lifetime_ps": 12, "percent_of_heat": 2.0}], "heat_capacity_weighted_anharmonic_linewidth_percent_of_frequency": 2.3, "cubic_forces_at_classical_thermal_displacements_percent_of_harmonic": 12, "four_phonon_percent_of_heat_carrying_phonons_scattering": 12, "tunnelling_percent_of_conductivity": 10}, "ground_state": {"method": "r²SCAN", "program": "dft", "energy_above_hull_meV_per_atom": 5, "magnetic_order": "none"}, "notes_on_the_results": {"notes": ["The conductivity would be 15% higher without four-phonon scattering, and 1% higher in the relaxation-time approximation.", "Our own correction for the longest sound waves, which phono3py's mesh samples poorly, gives 12% of the conductivity.", "The grains' walls are taken to scatter every phonon. The conductivity in grains includes 0.26 W/(m K) of tunnelling, which was calculated again with the walls' scattering added to the modes' widths. The values by axis within one grain include tunnelling.", "Tunnelling isn't calculated again for the mean values without four-phonon scattering and with one isotope of each element, but is held at 0.26 W/(m K).", "By the fitted force constants, the lowest optical mode at Γ is 98 cm⁻¹, moving the atoms mostly perpendicular to c, with 50% of its kinetic energy on Ba and 37% on O (37% on O2); and the lowest mode of the waves that double the cell, at q = (0, 1/2, 1), is 58 cm⁻¹, moving the atoms mostly along c, with 88% of its kinetic energy on Ba. A mode can be low because its atoms are heavy, so these shares needn't show which atom is held most loosely.", "A separate calculation of its harmonic spectrum, by frozen waves, found no imaginary mode at its own wavevectors."]}, "run_times": {"this_property": ["Drawing of randomly displaced supercells: 2 s on 4 vCPUs (AMD EPYC).", "r²SCAN single point, 82 runs: from 5 s (36 atoms, 6 k-points) to 23 s (48 atoms, 2×2×2 k-mesh) on 4 vCPUs (AMD EPYC), summing to 18 min.", "r²SCAN single point, 40 runs (60 atoms): from 6 s (6 k-points) to 12 s (2×2×2 k-mesh) on 16 vCPUs (AMD EPYC), summing to 5.5 min.", "r²SCAN DFPT permittivity and Born charges with their ground state (12 atoms, 81 k-points, further k-points of its own for the field's response): 9 s on 16 vCPUs (AMD EPYC).", "phono3py and FourPhonon, phonon Boltzmann transport with three-phonon scattering and randomly sampled four-phonon processes, after a fit of force constants to given forces (12 atoms, 729 three-phonon q-points): 4.5 min on 16 vCPUs (Intel Xeon).", "Together these used 3.9 vCPU-hours."]}}